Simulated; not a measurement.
{"formula": "Au5Bi2", "space_group": "C2/m", "property": "Mössbauer parameters", "of": {"nucleus": "197Au"}, "method": {"name": "r²SCAN", "program": "dft", "known_error": "Those of linear gold(I) were 11 to 38% too small, and those of square-planar gold(III) up to 1.9 mm/s off, most of all where the measured one is near zero."}, "notes": ["Spin–orbit coupling is left out, which can move the gradients at and beside Au and Bi. In our tests it moved some heavy elements' by next to nothing, and Bi's in Bi₂Se₃ by over half."], "values": {"sites": {"Au1": {"isomer_shift_mm_per_s": null, "quadrupole_splitting_mm_per_s": 1.63, "Vzz_1e21_V_per_m2": 14.3, "asymmetry": 0.68, "Vzz_axis": "at 62° to its shortest bond (to Au)"}, "Au2": {"isomer_shift_mm_per_s": null, "quadrupole_splitting_mm_per_s": -1.28, "Vzz_1e21_V_per_m2": -11.3, "asymmetry": 0.61, "Vzz_axis": "at 54° to its shortest bond (to Au)"}, "Au3": {"isomer_shift_mm_per_s": null, "quadrupole_splitting_mm_per_s": -0.74, "Vzz_1e21_V_per_m2": -6.82, "asymmetry": 0.39, "Vzz_axis": "towards a neighbouring Bi"}, "Au4": {"isomer_shift_mm_per_s": null, "quadrupole_splitting_mm_per_s": -1.2, "Vzz_1e21_V_per_m2": -11.2, "asymmetry": 0.24, "Vzz_axis": "at 64° to its shortest bond (to Au)"}}}, "structure": {"cell": {"a": 14.231, "b": 5.824, "c": 8.017, "beta": 113.97}, "sites": [["Au", "4g", 0, 0.2419, 0], ["Au", "4i", 0.1341, 0, 0.8666], ["Au", "4i", 0.3493, 0, 0.5513], ["Au", "8j", 0.2111, 0.2477, 0.2016], ["Bi", "4i", 0.1197, 0, 0.4838], ["Bi", "4i", 0.4273, 0, 0.2444]], "relaxed_in": "r²SCAN", "starting_structure": "a calculated one, made by putting other elements into a structure from the Materials Project or the Crystallography Open Database and relaxing it with the learned potential PET-OMat"}, "ground_state": {"method": "r²SCAN", "program": "dft", "energy_above_hull_meV_per_atom": 59, "magnetic_order": "none"}, "notes_on_the_results": {"notes": ["The parameters are for atoms at rest. Velocities are for the γ ray of 77.3 keV. The splitting has the sign of eQVzz, for the ground level's tabulated quadrupole moment Q of +547 mb (Stone, IAEA, INDC(NDS)-0833, 2021). A site's number counts its element's sites in the structure's order.", "At Au1 the isomer shift comes out as +1.04 mm/s.", "At Au2 the isomer shift comes out as +0.77 mm/s.", "At Au3 the isomer shift comes out as +1.77 mm/s.", "At Au4 the isomer shift comes out as +0.43 mm/s.", "By Löwdin's projections in the DFT code, Au1's d orbitals hold 9.75 electrons, and dxy + dx²−y² − (dxz + dyz)/2 − dz² is −0.02, with z along the axis of Vzz; Au2's d orbitals hold 9.73 electrons, and dxy + dx²−y² − (dxz + dyz)/2 − dz² is +0.02, with z along the axis of Vzz; Au4's d orbitals hold 9.76 electrons, and dxy + dx²−y² − (dxz + dyz)/2 − dz² is +0.02, with z along the axis of Vzz. These counts move charge from anions to cations, so they compare only between sites with like neighbours, and to about 0.03 electron. A positive imbalance makes Vzz more positive, but uneven p orbitals, which aren't counted, often outweigh it.", "The isomer shift is against a source in Pt, from the density at the nucleus by a straight line that is fitted to the measured shifts of 12 sites. It misses those by nearly a fifth of their range, so the shift isn't given as a value."]}, "run_times": {"this_property": ["r²SCAN single point with electric field gradients (14 atoms, 672 k-points): 44 s on 16 vCPUs (Intel Xeon).", "r²SCAN single point with electric field gradients on a coarser k-mesh as a check (14 atoms, 288 k-points): 3.4 min on 4 vCPUs (Intel Xeon).", "r²SCAN single point (14 atoms, 288 k-points): 38 s on 16 vCPUs (Intel Xeon).", "Together these used 35 vCPU-minutes."]}}